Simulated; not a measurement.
{"formula": "Rb3NaCe2Se6", "space_group": "C2/m", "property": "spin–orbit splittings at the band edges", "method": {"name": "r²SCAN with spin–orbit coupling", "program": "dft", "known_error": "In our tests on 11 semiconductors with no atom heavier than tellurium, r²SCAN's split-off energies were typically 5% under the measured ones (in Carrier and Wei, arXiv:cond-mat/0403409), while its gaps are usually too narrow, and its spin splittings have had only one test against measurement (Sakano et al., arXiv:1205.3005)."}, "notes": ["The bands, and so the gap, were made self-consistent with spin–orbit coupling, with no atom moved.", "The crystal has an inversion, which with time reversal keeps every level twofold, so no band's spins are split.", "Coordinates of k are in the reciprocal axes of the conventional cell.", "The remaining notes are on the crystal's structure and ground state.", "r²SCAN leaves the 4f electron of trivalent Ce at the Fermi level, which can make an insulator a metal. A partly filled 4f shell has several states in r²SCAN, and a calculation can end in one that is up to 0.1 eV per atom above the lowest.", "The gap in r²SCAN+rVV10 is typically 20 to 30% too narrow, by our tests."], "caution": "The crystal's structure or ground state is in some doubt; see the notes after the results.", "values": {"r²SCAN_gap_without_the_coupling_eV": 1.26, "r²SCAN_gap_with_the_coupling_eV": 1.16, "valence_top_at": "Γ", "conduction_bottom_at": "near k = (0.08, 0.08, −0.5)", "valence_spin_splitting_meV": 0, "valence_spin_splitting_coefficient_α_eV_Å": 0, "conduction_spin_splitting_meV": 0, "conduction_spin_splitting_coefficient_α_eV_Å": 0}, "structure": {"cell": {"a": 7.465, "b": 12.918, "c": 8.202, "beta": 107.47}, "sites": [["Rb", "2a", 0, 0, 0], ["Rb", "4g", 0, 0.343, 0], ["Na", "2d", 0, 0.5, 0.5], ["Ce", "4h", 0, 0.1675, 0.5], ["Se", "4i", 0.2114, 0, 0.6949], ["Se", "8j", 0.2448, 0.322, 0.7006]], "relaxed_in": "r²SCAN+rVV10", "starting_structure": "a calculated one from the Alexandria database"}, "ground_state": {"method": "r²SCAN+rVV10", "program": "dft", "energy_above_hull_meV_per_atom": 0, "magnetic_order": "none"}, "notes_on_the_results": {"notes": ["Without the coupling, neither edge is a threefold level that lies clear of the other bands, so no split-off energy is given.", "The remaining notes are on the crystal's structure and ground state.", "Its Ce comes out tetravalent, with no moment, which is doubtful in a compound without N, O, F or Cl: in our tests Ce was trivalent in all 30 such compounds that had a gap and a measured structure, though most of their formulas ask for that. So the real crystal, if it exists, may have moments on Ce, and then a narrower gap or none, whatever the method's usual error."]}, "run_times": {"this_property": ["r²SCAN single point, 2 runs (12 atoms): 15 s (3×3×3 k-mesh) and 31 s (5×5×5 k-mesh) on 4 vCPUs.", "r²SCAN single point with band energies, 2 runs (12 atoms, 3×3×3 k-mesh): 12 s (bands at 45 k-points) and 14 s (bands at 77 k-points) on 16 vCPUs (Intel Xeon).", "r²SCAN single point with band energies (12 atoms, 3×3×3 k-mesh, bands at 17 k-points): 23 s on 4 vCPUs (AMD EPYC).", "r²SCAN+SOC single point with band energies (12 atoms, 3×3×3 k-mesh, with a search for the band edges over many further k-points): 12 s on 16 vCPUs (AMD EPYC).", "Together these used 15 vCPU-minutes."]}}